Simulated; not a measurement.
{"formula": "ScRuIrIn", "space_group": "Pmmm", "property": "optical response and colour of a metal", "method": {"name": "r²SCAN", "program": "dft", "known_error": "In our tests on 21 metals, its reflectance near 633 nm missed the measured one by 4 percentage points in the median, but by 19 to 28 in copper, TiN and AuAl₂, and in an earlier test by 38 in VN."}, "notes": ["The spectrum is that of independent particles, without local fields or spin–orbit coupling. The free electrons' damping isn't calculated, but taken as 0.1 eV. The transitions between bands are smeared by 0.1 eV, and their lifetimes, which would smooth peaks and dips, are left out.", "A reflectance is a flat surface's at normal incidence, and the colour is that of its mirror reflection in daylight. They and ε are means over polarisations. The film is free-standing and has that mean ε, and the sunlight is AM1.5G. The sphere is far smaller than the wavelength, and a value for a range is a mean over photon energy. The dip is the lowest clear local minimum from 390 to 750 nm, and its place is only rough.", "The lowest plasmon is taken as the first energy at which ε₁ rises through zero with an ε₂ under 2, or under 5 if that zero is sharp. The strongest peak of energy loss can lie far higher. Over 8 eV ε₁ often grazes zero, so the plasmon can be many eV wide, and another zero could have counted. Its energy hasn't been tested against measurement."], "values": {"unscreened_plasma_energy_of_free_electrons_eV": 5.01, "least_unscreened_plasma_energy_over_polarisations_eV": 4.77, "polarisation_of_plasmon_and_onset": "along a", "lowest_plasmon_eV": 12.58, "interband_onset_eV": null, "reflectance_percent": {"450 nm": 43, "550 nm": 47, "633 nm": 48, "650 nm": 47}, "permittivity_at_633_nm": {"ε1": 7.1, "ε2": 18}, "dip_in_reflectance": {"wavelength_nm": 440, "reflectance_percent": 43}, "interband_ε2": {"0.5 eV": 35, "0.75 eV": 20, "1 eV": 14, "1.25 eV": 13, "1.5 eV": 13, "2 eV": 18, "3 eV": 15, "5 eV": 12}, "colour_CIELAB": {"L*": 75, "a*": -1, "b*": 4, "C*": 4}, "sunlight_absorbed_by_an_opaque_piece_percent": 48, "daylight_through_a_10_nm_film_percent": 25, "width_of_hyperbolic_range_eV": 0.0, "absorption_of_a_small_sphere_in_water_um2_per_um3": {"400 to 700 nm": 12, "700 to 1350 nm": 7.6}, "mean_interband_ε2_from_800_to_2500_nm": 17}, "structure": {"cell": {"a": 3.281, "b": 4.475, "c": 4.469}, "sites": [["Sc", "1a", 0, 0, 0], ["Ru", "1d", 0.5, 0, 0.5], ["Ir", "1f", 0.5, 0.5, 0], ["In", "1g", 0, 0.5, 0.5]], "relaxed_in": "r²SCAN", "starting_structure": "a calculated one from the Alexandria database"}, "ground_state": {"method": "r²SCAN", "program": "dft", "energy_above_hull_meV_per_atom": 77, "magnetic_order": "none"}, "notes_on_the_results": {"notes": ["The free electrons' plasma energy is 5.01 eV (5.3 along a, 4.9 along b and 4.8 along c). The plasmon is given for light polarised along a, where the crystal conducts best. That polarisation's ε₁ first rises through zero at 1.42 eV, but with an ε₂ of 11 that is too damped to count as a plasmon. The lowest zero that is sharp, or has little loss, is the plasmon at 12.58 eV.", "Up to 8 eV, the mean ε₂ of the transitions between bands has local peaks of 18 at 2.0 eV and 17 at 3.6 eV. For light polarised along a, the ε₂ of the transitions between bands is already over 1 at 0.3 eV, the lowest energy that is looked at, so no onset is given. A clear window, in which it stays under 1 just above the plasmon, is looked for only where the plasmon lies under 5 eV.", "At 633 nm, depending on the polarisation, it reflects 42% along a, 52% along b and 51% along c, a contrast of 10 points.", "Between 0.5 and 5 eV, a small sphere of it in water absorbs with its most prominent peak at 1.32 eV, where its cross-section for each volume is 9.2 μm² per μm³ and ε is −2.5 + 11i for the polarisation that absorbs most. By 5 eV that cross-section has risen further, to 44. The sphere's plasmon needs ε₁ near −3.5 and a small ε₂.", "From 3.86 eV to 4.52 eV, ε₁ is negative for one polarisation and positive for another, and that is the widest of several such stretches. But to count as hyperbolic it has to be larger in size than ε₂ in both, and no such range is 0.05 eV wide. Within that stretch it comes nearest at 4.12 eV, where ε is 1.8 + 14i along a, 1.6 + 14i along b and −2.4 + 16i along c."]}, "run_times": {"this_property": ["r²SCAN single point with independent-particle optics (4 atoms, 882 k-points, 441-point k-mesh for the optics, 65 bands, k·p interpolation between the k-points): 50 s on 4 vCPUs (Intel Xeon)."]}}